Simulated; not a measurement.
{"material": "amorphous Zr₅₉Ti₃₁Ta₁₀ oxide", "family": "amorphous high-κ oxides", "design": {"base": "Zr", "second": "Ti", "second_percent": 31, "third": "Ta", "third_percent": 10, "fourth": null, "fourth_percent": 0, "nitrogen": 0}, "nominal_atomic_percent": {"O": 67.21, "Ta": 3.28, "Ti": 10.16, "Zr": 19.34}, "method": "One cell of this glass, which learned potentials quenched from the melt and DFT then relaxed. One cell's values scatter about the glass's. Springs kept the hot anions from pairing. So fast a quench leaves more disorder than a real glass has, and the composition may really crystallise or unmix. VASP then calculated the cells in r²SCAN+rVV10 at one k-point, without spin. A cell counts as relaxed if no force is over 0.15 eV/Å. A learned potential proposes how the ions follow a strain or a field, and directions in which it slides are pinned. That can leave one cell's modulus a fifth too high. The moduli are Voigt's averages, an upper bound. Neighbours are counted within 1.32 times the cation's usual distance to its three nearest anions, and their means are over the cations. The mean bond length averages each kind of bond's median. The formation energy is from the elements' crystals and molecules, whose runs had their own cutoff and k-meshes, with no correction. The electrons' responses are plain r²SCAN's. The spectrum is of independent electrons on a finer mesh, with the empty bands raised by HSE06's shift. Tauc's line is fitted where α is 30,000 to 200,000 per cm, and no gap is given where it ends well below the cells' lowest transitions. The index is at 633 nm, from ε∞ in a finite field, with that spectrum's dispersion.", "check_against_measurements": {"summary": "Against measurements on dense films and bulk glasses of oxides and oxynitrides, this method's mean error, and its root-mean-square error in a change, were: density 1% low and 5% (45 cases); Young's modulus 18% low and 21% (29 cases); index 1% high and 3% (34 cases); dielectric constant κ 3% low and 37% (76 cases); Tauc gap 13% low and 23% (31 cases, and 1 with no value). Over amorphous materials of all sorts, they were 1% high and 2% for 50 bond lengths, and 1% high and 13% for 53 coordination numbers. No formation energy or thermal conductivity was compared.", "properties": {"density": {"bar": "met", "least_change_taken_as_resolved": "12%"}, "Young's modulus": {"bar": "missed, with an error in a change of 21% (23% among films), against a bar of 11% and 64% for predicting no change", "least_change_taken_as_resolved": "26%"}, "refractive index": {"bar": "missed, with an error in a change of 4.1% among films, against a bar of 3.5% and 19% for predicting no change", "least_change_taken_as_resolved": "7%"}, "dielectric constant κ": {"bar": "missed, with an error in a change of 37% (45% among films), against a bar of 15% and 90% for predicting no change", "least_change_taken_as_resolved": "57%"}, "Tauc gap": {"bar": "missed, with an error in a change of 23%, against a bar of 9% and 39% for predicting no change", "least_change_taken_as_resolved": "26%"}, "mean bond length": {"bar": "missed, with an error in a change of 2.7% among films, against a bar of 2% and 22% for predicting no change", "least_change_taken_as_resolved": "4%"}, "mean coordination number": {"bar": "missed, with an error in a change of 13% (15% among films), against a bar of 10% and 69% for predicting no change", "least_change_taken_as_resolved": "17%"}}}, "known_limit": "In the comparison with measurements, five of nine films with much La or Zr had a calculated κ of 1.6 to 1.8 times the measured one, though two of LaLuO₃ had a third too little. So a rise in κ that comes from adding either may not be real.", "atoms_in_the_cell": {"O": 68, "Ta": 4, "Ti": 10, "Zr": 19}, "density_g_per_cm3": 5.443, "youngs_modulus_gpa": 110.198, "mean_coordination": 6.03, "mean_bond_length_angstrom": 2.048, "formation_energy_ev_per_atom": -3.47, "static_dielectric_constant": 23.439, "refractive_index": 2.23, "tauc_gap_ev": 4.567, "bulk_modulus_gpa": 99.292, "shear_modulus_gpa": 41.9, "electronic_dielectric_constant": 4.767, "hse06_gap_between_levels_at_gamma_ev": 4.627, "failures": [], "structure_from_the_learned_potential": {"cubic_cell_side_angstrom": 10.733, "positions_angstrom": {"O": [[0.384, 1.124, 4.79], [7.221, 1.152, 7.673], [0.301, 5.903, 2.544], [5.291, 9.738, 7.885], [0.508, 1.2, 0.192], [2.37, 4.634, 3.175], [2.998, 6.494, 5.026], [4.217, 2.901, 3.931], [10.178, 3.444, 4.518], [1.901, 9.816, 10.026], [0.116, 4.018, 10.312], [10.534, 5.69, 5.467], [8.993, 1.715, 1.95], [0.989, 2.797, 7.651], [4.163, 4.336, 6.716], [7.335, 6.845, 7.321], [1.924, 3.608, 5.578], [5.262, 0.518, 4.355], [7.001, 3.009, 3.528], [5.289, 8.231, 2.765], [7.73, 8.979, 9.095], [2.08, 1.048, 2.972], [7.469, 4.37, 8.927], [8.797, 10.187, 0.36], [2.633, 7.283, 2.089], [1.544, 5.611, 7.962], [2.553, 8.966, 7.578], [8.792, 6.349, 10.159], [6.956, 3.695, 6.601], [5.024, 1.815, 1.408], [2.592, 2.757, 0.882], [8.784, 2.042, 9.635], [3.798, 1.453, 7.424], [0.125, 8.036, 9.582], [8.632, 4.095, 0.947], [7.866, 8.213, 2.407], [5.231, 5.311, 9.428], [4.362, 6.972, 7.735], [5.808, 5.784, 5.362], [3.299, 7.609, 10.297], [5.485, 2.684, 9.094], [9.834, 10.679, 8.216], [10.088, 7.885, 1.228], [3.026, 9.431, 4.616], [8.005, 9.617, 6.472], [6.67, 0.019, 2.223], [8.205, 5.678, 3.201], [3.557, 5.187, 0.573], [6.55, 0.473, 10.021], [5.082, 5.795, 2.932], [6.607, 6.742, 0.603], [8.271, 0.71, 4.403], [3.058, 3.72, 9.144], [0.21, 3.252, 2.1], [0.75, 7.939, 4.077], [4.026, 0.488, 10.094], [9.852, 9.692, 3.329], [1.351, 6.132, 10.559], [5.506, 8.478, 5.283], [9.549, 4.852, 7.576], [8.434, 7.453, 4.956], [3.957, 10.28, 1.968], [5.297, 8.954, 0.117], [9.406, 2.405, 6.697], [0.241, 9.746, 6.039], [10.169, 7.516, 7.43], [6.055, 4.107, 0.961], [1.353, 9.74, 1.855]], "Ta": [[9.954, 2.488, 0.334], [0.001, 3.89, 6.336], [7.288, 5.044, 10.673], [2.866, 3.042, 7.388]], "Ti": [[6.902, 8.725, 7.414], [9.17, 6.541, 6.371], [5.512, 10.699, 0.806], [8.347, 0.074, 9.485], [5.506, 1.067, 8.449], [1.77, 6.532, 3.512], [4.592, 9.759, 3.663], [7.956, 2.885, 7.794], [5.58, 1.939, 3.225], [8.49, 0.104, 2.764]], "Zr": [[1.555, 4.58, 1.145], [0.529, 9.251, 8.004], [4.617, 7.053, 1.232], [2.35, 0.631, 0.915], [9.644, 7.423, 3.196], [10.608, 5.988, 9.123], [9.442, 0.377, 6.038], [4.457, 3.334, 0.057], [1.352, 2.7, 3.748], [6.555, 7.02, 3.879], [5.982, 5.264, 7.475], [3.731, 8.033, 6.121], [8.261, 8.137, 0.359], [8.74, 3.758, 3.024], [3.826, 9.31, 9.288], [1.073, 10.099, 3.939], [3.18, 5.855, 9.153], [4.189, 4.8, 4.523], [1.286, 8.22, 0.546]]}}, "structure_relaxed_by_dft": {"cubic_cell_side_angstrom": 10.707, "positions_angstrom": {"O": [[0.372, 1.14, 4.742], [7.195, 1.124, 7.625], [0.282, 5.892, 2.521], [5.283, 9.727, 7.888], [0.492, 1.204, 0.159], [2.35, 4.631, 3.179], [3.005, 6.491, 5.021], [4.16, 2.883, 3.906], [10.173, 3.466, 4.481], [1.905, 9.788, 9.999], [0.103, 4.03, 10.271], [10.569, 5.695, 5.454], [8.934, 1.709, 1.914], [0.984, 2.798, 7.646], [4.161, 4.301, 6.704], [7.35, 6.817, 7.296], [1.943, 3.589, 5.57], [5.256, 0.527, 4.374], [6.969, 3.054, 3.53], [5.244, 8.21, 2.903], [7.69, 8.951, 9.03], [2.113, 1.017, 2.975], [7.474, 4.345, 8.869], [8.736, 10.163, 0.338], [2.601, 7.268, 2.116], [1.55, 5.604, 7.957], [2.585, 8.909, 7.591], [8.72, 6.342, 10.113], [6.918, 3.637, 6.562], [5.027, 1.81, 1.431], [2.586, 2.754, 0.905], [8.753, 2.019, 9.572], [3.756, 1.403, 7.407], [0.11, 8.017, 9.548], [8.587, 4.078, 0.908], [7.817, 8.232, 2.412], [5.281, 5.282, 9.444], [4.369, 6.906, 7.734], [5.809, 5.735, 5.356], [3.305, 7.597, 10.304], [5.462, 2.666, 9.06], [9.81, 10.655, 8.166], [10.017, 7.886, 1.197], [3.047, 9.389, 4.608], [8.034, 9.592, 6.413], [6.621, 0.02, 2.254], [8.185, 5.675, 3.181], [3.555, 5.18, 0.583], [6.526, 0.488, 9.976], [5.065, 5.771, 2.936], [6.554, 6.717, 0.654], [8.235, 0.767, 4.372], [3.058, 3.724, 9.138], [0.206, 3.229, 2.081], [0.727, 7.924, 4.074], [4.016, 0.501, 10.096], [9.813, 9.681, 3.365], [1.348, 6.132, 10.542], [5.638, 8.393, 5.519], [9.538, 4.852, 7.54], [8.428, 7.431, 4.94], [3.933, 10.232, 1.923], [5.337, 8.943, 0.162], [9.391, 2.395, 6.657], [0.316, 9.761, 6.03], [10.184, 7.536, 7.385], [6.048, 4.067, 0.986], [1.314, 9.717, 1.851]], "Ta": [[9.892, 2.491, 0.299], [0.015, 3.883, 6.297], [7.206, 5.044, 10.611], [2.859, 3.019, 7.387]], "Ti": [[6.846, 8.687, 7.236], [9.188, 6.543, 6.355], [5.537, 0.014, 0.781], [8.309, 0.011, 9.404], [5.483, 1.053, 8.39], [1.732, 6.512, 3.539], [4.543, 9.8, 3.584], [7.94, 2.854, 7.761], [5.578, 1.953, 3.247], [8.454, 0.102, 2.757]], "Zr": [[1.543, 4.584, 1.151], [0.562, 9.251, 7.994], [4.575, 7.045, 1.3], [2.308, 0.636, 0.897], [9.603, 7.426, 3.154], [10.565, 5.963, 9.118], [9.441, 0.384, 5.989], [4.451, 3.319, 0.071], [1.392, 2.687, 3.718], [6.569, 6.977, 3.907], [6.002, 5.233, 7.448], [3.749, 8.02, 6.132], [8.16, 8.129, 0.333], [8.73, 3.753, 2.982], [3.845, 9.287, 9.301], [1.084, 10.071, 3.942], [3.182, 5.841, 9.148], [4.167, 4.776, 4.531], [1.255, 8.2, 0.543]]}}, "run_times": ["melt and quench on the learned potential PET-MAD-S 1.6 (with VASP's single points, to correct its pressure), 6 runs (100 to 104 atoms): 6,775 to 10,034 s each on 4 vCPUs (AMD EPYC).", "r²SCAN+rVV10 relaxation in VASP, 6 runs (100 to 104 atoms): 358 to 2,005 s each on 16 vCPUs (AMD EPYC, Intel Xeon).", "r²SCAN response to a field in VASP, 4 runs (100 to 104 atoms): 1,568 to 3,966 s each on 16 vCPUs (AMD EPYC).", "r²SCAN+rVV10 force constants in VASP, 4 runs (100 to 104 atoms): 553 to 1,388 s each on 16 vCPUs (AMD EPYC, Intel Xeon).", "r²SCAN+rVV10 elastic constants in VASP, 6 runs (100 to 104 atoms): 1,004 to 1,915 s each on 16 vCPUs (AMD EPYC).", "HSE06 levels in VASP, 4 runs (100 to 104 atoms): 262 to 426 s each on 16 vCPUs (AMD EPYC, Intel Xeon).", "r²SCAN optical spectrum in VASP, 4 runs (100 to 104 atoms): 887 to 1,402 s each on 16 vCPUs (AMD EPYC)."]}